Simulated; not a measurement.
{"title": "Selective deposition: a molecule's loss from a full layer of Hacac [acetylacetone (enol)] on bare Co(0001), by H₂O [water]", "notation": "A star marks what is bound to the surface. Where an atom or a bond is called the face's, it may be the layer's.", "scope": "Only a few sorts of loss were searched, and “the by-product” is whatever leaves the layer. The co-reactant has to react within the layer. Any that splits elsewhere on the metal and diffuses in is left out. No other isomer of what leaves was searched.", "series": [{"series": "Selective deposition: a molecule's loss from a layer of Hacac [acetylacetone (enol)] on each surface, by H₂O [water]", "what_changes": "the surface"}, {"series": "Selective deposition: a molecule's loss from a layer of each inhibitor on bare Co(0001), by H₂O [water]", "what_changes": "the inhibitor"}, {"series": "Selective deposition: a molecule's loss from a layer of Hacac [acetylacetone (enol)] on bare Co(0001), by each co-reactant", "what_changes": "the co-reactant"}], "method": {"slab": "The slab was cut from the bulk crystal, with 4 atomic layers. The lowest 2 are held at the bulk's places. Its pattern was then repeated in a wider cell. It carries a layer of C₅H₇O₂ from Hacac, held by C–Co and O–Co bonds (Hacac → C₅H₇O₂* + ½ H₂), with 4 in the cell, or 2.7 per nm². Learned potentials proposed that packing, and it's full by our own criterion. For each sort of loss up to three molecules were tried, from the half that the potential finds better held (or the nearest pairs, for a disulfide), and the easiest is given. A weaker one may go sooner, and the last ones later. For this record DFT relaxed all but the 56 held atoms of the slab's 168 (Co₁₁₂C₂₀H₂₈O₈), in a periodic cell of 13.03 by 13.03 Å at 120° (1.47 nm²) that is 25 Å high.", "dft": "Plane-wave PAW DFT in our DFT code, with a cutoff of 540 eV (around which the plane waves fade out), a 2×2 mesh of k-points shifted from Γ by 0.5 and 0.5 of a step, Gaussian smearing of 0.2 eV and a dipole correction. Each gas is one molecule in a box, at the same cutoff. Structures were converged on r²SCAN+rVV10's own forces, to 0.03 eV/Å unless a doubt says otherwise, by our optimiser, in which a learned potential only chooses the next point. Each energy is then a single point with a search for lower electronic states, magnetic ones included. That search keeps the slab's magnetic order.", "search_for_poses": "The bound state is the lowest unreacted one that the searches for reactions met, so only places near the reacting sites were tried.", "search_for_reactions": "The sorts of reaction were chosen by rule, from the molecule's groups and the face's sites. Each was searched with the potential PET-MAD (PET-MAD-S 1.6, learned from r²SCAN without spin), with D3(BJ) added, from many docked starts at a few sites of each kind, by climbing from half-made bonds and by driving them. DFT followed the likeliest paths of the likeliest sorts, going by their tops and by how firmly their products are held. A product is its own path's, and a lower one may lie at another site. A saddle has a negative curvature in DFT, and was followed down on both sides. No barrier was searched for between the gas, the bound state and a path's own start. A lower path, or another reaction altogether, may exist.", "warnings": "The optimiser's points go through the program's interface for dynamics, which can warn of a trajectory's energy whenever the search jumps to an unrelated structure. A real change of electronic state at a given structure shows against its single point, and is then listed as a doubt.", "states": "All of these are r²SCAN+rVV10's, unless a key names another method. An atom's number is its place in the cell, and a bonded neighbour is any atom within about 1.3 times the sum of the covalent radii, which at a saddle can be a mere contact. Energies count from the surface before the step, with any arriving gas far away. An imaginary wavenumber is from DFT's curvature along a direction that the optimiser's model gave, so its size is a lower limit. Atoms' moments are Hirshfeld's. Where a molecule has no bound empty level, its LUMO is a state of its box. The dipole is the whole cell's, and is positive where its positive end is on top. Lists of vibrations hold the other atoms still, and so can give a smaller imaginary one. Positions are those of the molecule and the atoms that hold it, with the vacuum along +z."}, "known_errors": ["This method's transition states missed our check against measurements: r²SCAN+rVV10 put 18 of 19, mostly of small molecules on silicon and metals, lower against the gas than experiments do, and was off by 0.38 eV on average (76% of their mean size, or 3.7 decades in a rate at 250 °C), and rev-vdW-DF2 by 0.30 eV (59%). A second check judged r²SCAN+rVV10's mean errors by pass marks that we fixed beforehand. Its measurements are mostly of small molecules, and its desorptions mostly of weakly bound ones, near 200 K. The 55 free-energy barriers to desorption from metals were 22% off, mostly too high, which passes, but is no better than guessing one value for all (rev-vdW-DF2 was 30% off, mostly too low, and misses). Without Au and Ag r²SCAN+rVV10's error is 32%, which would miss. The 31 on bare oxides and graphite were 18% off, which passes (rev-vdW-DF2 was 29% off, and misses). The 20 prefactors of desorption were 1.5 decades off, mostly too high, which only just passes, but is no better than guessing one value for all. The 16 free-energy barriers to a first reaction on metals were 26% off, mostly too low, which misses (rev-vdW-DF2 was 26% off, mostly too low, and misses). The 14 free-energy barriers to a layer's decomposition on metals were 51% off, mostly too high, which misses, and is no better than guessing one value for all (rev-vdW-DF2 was 50% off, and misses). The worst was four times too high, in a perfect layer that left its fragments no free site, and 3 more layers gave no value. The 10 chances that a precursor reacts at a collision were 4.2 decades off, too high in 8, which misses, and is no better than guessing one value for all (rev-vdW-DF2 was 4.0 decades off, too high in 8, and misses). About half of those references are our estimates from the dose that saturates a face, whereas the calculation is for its best site. The 12 chances that H₂ or CH₄ reacts at a collision with a metal were 1.6 decades off, too high in 12, which passes (rev-vdW-DF2 was 1.0 decades off, too high in 10, and passes). The 43 full layers' densities were 27% off, which misses. On metals the outcome was right for 42 of 43 molecules that react on heating, and 18 of 27 that leave whole, which misses. Another 5 of its slowest cases hadn't ended. No rate was checked for a precursor of Mo, Ru or Hf, on a native oxide, or for any precursor on a layer.", "Four cases with cobalt's spin, three of them on its oxide, were repeated in VASP as r²SCAN+rVV10 single points. Of their 14 energies, 12 agree within 0.03 eV (by 1% of their mean size, on average). The other two are 0.4 and 1.1 eV higher in VASP (32% and 24%), which kept another spin in the first, and probably another electronic state in the second. Two repeats on the metal didn't finish.", "Outside the rates, energies are electronic ones, extrapolated to no smearing, with no zero-point, thermal or entropy terms and no spin–orbit coupling. They hold for this slab and coverage, and the slab's size wasn't varied for this case.", "The layer is one small, perfect patch, and its neighbours' rearranging adds noise to every energy. A molecule beside a gap, a step or an earlier loss may go much sooner. One that has made further bonds to the face or to its neighbours, which this layer leaves out, may go much later.", "These are calculated steps on ideal slabs, and no forecast of whether or where a film grows, even where the methods agree. A rule that we built on such steps called 22 of 50 published cases of selective deposition rightly (44%), where always saying “no selectivity” gets 25."], "doubts": ["Some of these results are doubtful; see the notes after them."], "binding": {"value": {"quantity": "adsorption energy, which is negative where it binds. With its sign turned it's the barrier to desorption, if none lies in the way of adsorption", "eV": {"r²SCAN+rVV10": -0.4, "optB88-vdW": -0.35, "rev-vdW-DF2": -0.3, "RPBE": 0.07}}, "held_by": "1 hydrogen bond between its H and the face's O", "shortest_distances_Å": {"its H to the face's O": 2.04}, "states": {"the surface alone": {"bonded_neighbours_Å": {"H140": "C132 1.10", "O143": "C142 1.35, Co90 1.97, Co91 2.11"}, "bader_charges_e": {"H140": 0.0, "O143": -1.15}, "moments_muB": {"cell": 200.45, "H140": -0.01, "O143": 0.06}, "work_function_eV": 3.16, "cell's_moment_by_method_muB": {"r²SCAN+rVV10": 200.4, "rev-vdW-DF2": 184.0, "optB88-vdW": 183.0, "RPBE": 186.5}, "dipole_e_Å": 1.63}, "the free molecule": {"bonded_neighbours_Å": {"O169": "H170 0.96, H171 0.96", "H170": "O169 0.96"}, "bader_charges_e": {"O169": -1.13, "H170": 0.57}, "homo_lumo_gap_eV": {"r²SCAN+rVV10": 7.22}}, "the bound molecule": {"bonded_neighbours_Å": {"H140": "C132 1.09", "O143": "C142 1.36, Co90 1.99, Co91 2.12", "O169": "H171 0.96, H170 0.97", "H170": "O169 0.97"}, "bader_charges_e": {"H140": 0.04, "O143": -1.17, "O169": -1.17, "H170": 0.6, "sum over the atoms from the gas": -0.01}, "moments_muB": {"cell": 200.43, "H140": 0.0, "O143": 0.05, "O169": 0.0, "H170": 0.0}, "work_function_eV": 3.29, "dipole_e_Å": 1.52}}, "vibrations": {"method": "r²SCAN+rVV10, harmonic, with imaginary wavenumbers written as negative", "moving_atoms": "H2O2", "zero_point_energy_less_the_reactants_eV": 0.06, "wavenumbers_per_cm": [3867, 3656, 1648, 752, 494, 424, 384, 306, 125, 114, 93, 51]}, "positions_Å": "Co90 -0.47 5.11 12.02; Co91 -0.12 7.50 12.15; C132 -2.79 5.77 14.91; H140 -1.72 5.63 15.05; C142 1.28 5.77 13.95; O143 -0.02 6.07 13.71; O169 -0.24 7.56 16.24; H170 -0.35 7.27 15.32; H171 -0.95 7.12 16.71"}, "reactions": [{"sort": "the group's replacement by the co-reactant", "equation": "C₅H₇O₂* + H₂O → Hacac + OH*", "reacting_bonds": {"where_the_path's_search_began": "at a Co atom bonded to nine Co, for the first molecule that was tried", "bonds_to_form": ["H170–O157"], "bonds_to_break": ["O169–H170"], "pairs_that_the_search_drew_together": ["O169–Co93"], "bonds_free_to_break_or_stay": ["C156–Co102", "O157–Co97", "O157–Co98", "C158–Co102", "C158–Co103", "C159–Co103", "O161–Co98", "O161–Co99", "O161–Co103"]}, "outcome": "One saddle was found on the path.", "doubts": ["Some of these results are doubtful; see the notes after them."], "values": [{"quantity": "barrier, from the bound molecule to the highest saddle", "eV": {"r²SCAN+rVV10": 0.85, "optB88-vdW": 0.8, "rev-vdW-DF2": 0.76, "RPBE": 1.12}, "agreement": "The slab's 3 methods with dispersion span 0.09 eV, or 11% of r²SCAN+rVV10's value."}, {"quantity": "energy of the highest saddle, from the reactants apart", "eV": {"r²SCAN+rVV10": 0.45, "optB88-vdW": 0.45, "rev-vdW-DF2": 0.46, "RPBE": 1.19}}, {"quantity": "reaction energy with all the products on the surface, from the reactants apart", "eV": {"r²SCAN+rVV10": 0.27, "optB88-vdW": 0.34, "rev-vdW-DF2": 0.36, "RPBE": 1.08}}, {"quantity": "reaction energy with the by-product in the gas, from the reactants apart", "eV": {"r²SCAN+rVV10": 0.77, "optB88-vdW": 0.78, "rev-vdW-DF2": 0.72, "RPBE": -1.05}}, {"quantity": "desorption energy of the by-product, which includes the surface's relaxation afterwards, with no barrier searched for", "eV": {"r²SCAN+rVV10": 0.5, "optB88-vdW": 0.44, "rev-vdW-DF2": 0.35, "RPBE": -2.13}}], "states": [{"state": "the path's start", "is": "a minimum", "energy_eV": 0.15, "lengths_Å": {"H170–O157": 1.78, "O169–H170": 0.98, "O169–Co93": 2.17, "C156–Co102": 2.07, "O157–Co97": 2.01, "O157–Co98": 2.15, "C158–Co102": 2.15, "C158–Co103": 2.58, "C159–Co103": 2.08, "O161–Co98": 2.08, "O161–Co99": 2.12, "O161–Co103": 2.14}, "other_bonds_since_the_reactants": "Co105–C116 formed"}, {"state": "the saddle", "is": "a saddle", "energy_eV": 0.45, "lengths_Å": {"H170–O157": 1.19, "O169–H170": 1.23, "O169–Co93": 2.06, "C156–Co102": 2.16, "O157–Co97": 2.1, "O157–Co98": 2.77, "C158–Co102": 2.16, "C158–Co103": 2.7, "C159–Co103": 2.06, "O161–Co98": 2.05, "O161–Co99": 2.09, "O161–Co103": 2.12}, "angles_deg": {"O169–H170–O157": 160, "Co97–O157–H170": 102, "Co98–O157–H170": 61}, "imaginary_wavenumber_per_cm": 860, "bonded_neighbours_Å": {"Co93": "O169 2.06, 9 Co at 2.39 to 2.50", "Co97": "O157 2.10, 9 Co at 2.40 to 2.49", "Co98": "O161 2.05, 9 Co at 2.31 to 2.55", "Co99": "O161 2.09, 9 Co at 2.37 to 2.51", "Co102": "C156 2.16, C158 2.16, 9 Co at 2.37 to 2.55", "Co103": "C159 2.06, O161 2.12, 9 Co at 2.39 to 2.50", "C156": "O157 1.37, C158 1.42, C155 1.51, Co102 2.16", "O157": "H170 1.19, C156 1.37, Co97 2.10", "C158": "H165 1.09, C156 1.42, C159 1.44, Co102 2.16", "C159": "O161 1.35, C158 1.44, C160 1.49, Co103 2.06", "O161": "C159 1.35, Co98 2.05, Co99 2.09, Co103 2.12", "O169": "H171 0.96, H170 1.23, Co93 2.06", "H170": "O157 1.19, O169 1.23"}, "bader_charges_e": {"Co93": 0.18, "Co97": 0.2, "Co98": 0.24, "Co99": 0.18, "Co102": 0.06, "Co103": 0.16, "C156": 0.49, "O157": -1.22, "C158": -0.13, "C159": 0.52, "O161": -1.17, "O169": -1.21, "H170": 0.65}, "moments_muB": {"cell": 200.38, "Co93": 1.83, "Co97": 1.83, "Co98": 1.89, "Co99": 1.88, "Co102": 1.46, "Co103": 1.63, "C156": -0.08, "O157": -0.01, "C158": -0.01, "C159": -0.09, "O161": 0.08, "O169": 0.05, "H170": 0.0}, "work_function_eV": 3.04, "dipole_e_Å": 1.72}, {"state": "the path's end", "is": "a minimum", "energy_eV": 0.27, "lengths_Å": {"H170–O157": 0.99, "O169–H170": 1.81, "O169–Co93": 1.99, "C156–Co102": 2.07, "O157–Co97": 2.26, "O157–Co98": 2.88, "C158–Co102": 2.14, "C158–Co103": 2.68, "C159–Co103": 2.06, "O161–Co98": 2.05, "O161–Co99": 2.14, "O161–Co103": 2.12}, "bonded_neighbours_Å": {"Co93": "O169 1.99, 9 Co at 2.39 to 2.52", "Co97": "9 Co at 2.39 to 2.49", "Co98": "O161 2.05, 9 Co at 2.33 to 2.55", "Co99": "O161 2.14, 9 Co at 2.37 to 2.52", "Co102": "C156 2.07, C158 2.14, 9 Co at 2.38 to 2.55", "Co103": "C159 2.06, O161 2.12, 9 Co at 2.40 to 2.51", "C156": "O157 1.41, C158 1.43, C155 1.50, Co102 2.07", "O157": "H170 0.99, C156 1.41", "C158": "H165 1.09, C156 1.43, C159 1.44, Co102 2.14", "C159": "O161 1.35, C158 1.44, C160 1.49, Co103 2.06", "O161": "C159 1.35, Co98 2.05, Co103 2.12, Co99 2.14", "O169": "H171 0.96, Co93 1.99, Co94 2.04", "H170": "O157 0.99"}, "bader_charges_e": {"Co93": 0.22, "Co97": 0.17, "Co98": 0.26, "Co99": 0.17, "Co102": 0.05, "Co103": 0.16, "C156": 0.38, "O157": -1.18, "C158": -0.14, "C159": 0.52, "O161": -1.17, "O169": -1.19, "H170": 0.63}, "moments_muB": {"cell": 200.58, "Co93": 1.86, "Co97": 1.85, "Co98": 1.92, "Co99": 1.89, "Co102": 1.37, "Co103": 1.65, "C156": -0.07, "O157": -0.01, "C158": -0.02, "C159": -0.08, "O161": 0.09, "O169": 0.08, "H170": 0.0}, "work_function_eV": 3.07, "dipole_e_Å": 1.7, "other_bonds_since_the_reactants": "Co94–O169 formed"}, {"state": "the surface after the step", "is": "a minimum", "lengths_Å": {"O169–Co93": 2.0}, "bonded_neighbours_Å": {"Co93": "O169 2.00, 9 Co at 2.40 to 2.54", "Co97": "9 Co at 2.36 to 2.48", "Co98": "O169 1.97, 9 Co at 2.38 to 2.54", "Co99": "9 Co at 2.35 to 2.48", "Co102": "9 Co at 2.37 to 2.46", "Co103": "9 Co at 2.36 to 2.48", "O169": "H171 0.96, Co98 1.97, Co93 2.00, Co94 2.00"}, "bader_charges_e": {"Co93": 0.22, "Co97": -0.01, "Co98": 0.18, "Co99": -0.01, "Co102": -0.04, "Co103": -0.03, "O169": -1.23}, "moments_muB": {"cell": 200.79, "Co93": 1.87, "Co97": 1.82, "Co98": 1.82, "Co99": 1.83, "Co102": 1.8, "Co103": 1.82, "O169": 0.1}, "work_function_eV": 3.24, "cell's_moment_by_method_muB": {"r²SCAN+rVV10": 200.8, "rev-vdW-DF2": 184.9, "optB88-vdW": 184.0, "RPBE": 187.3}, "dipole_e_Å": 1.56, "other_bonds_since_the_reactants": "Co94–O169 and Co98–O169 formed"}, {"state": "the leaving gas", "is": "a molecule of C₅H₈O₂", "lengths_Å": {"H170–O157": 1.04}, "bonded_neighbours_Å": {"C156": "O157 1.31, C158 1.38, C155 1.49", "O157": "H170 1.04, C156 1.31", "C158": "H165 1.08, C156 1.38, C159 1.43", "C159": "O161 1.25, C158 1.43, C160 1.50", "O161": "C159 1.25", "H170": "O157 1.04"}, "bader_charges_e": {"C156": 0.68, "O157": -1.2, "C158": -0.05, "C159": 0.91, "O161": -1.2, "H170": 0.65}, "homo_lumo_gap_eV": {"r²SCAN+rVV10": 4.03}}], "vibrations_at_its_top": {"method": "r²SCAN+rVV10, harmonic, with imaginary wavenumbers written as negative", "moving_atoms": "C5H9O3", "zero_point_energy_less_the_reactants_eV": -0.03, "wavenumbers_per_cm": [3783, 3167, 3149, 3131, 3110, 3024, 2974, 2970, 1517, 1479, 1465, 1455, 1448, 1446, 1407, 1381, 1377, 1314, 1283, 1219, 1133, 1036, 1032, 1014, 978, 888, 870, 842, 690, 652, 572, 529, 459, 433, 418, 375, 364, 340, 309, 265, 256, 243, 231, 216, 196, 180, 159, 149, 125, 98, -869]}, "positions_Å": {"the saddle": "Co93 0.91 1.11 11.98; Co97 2.81 -0.49 12.03; Co98 3.29 1.89 11.87; Co99 3.75 4.32 12.00; Co102 5.18 0.21 12.12; Co103 5.62 2.66 12.04; C155 4.66 -1.31 14.87; C156 4.38 -0.04 14.11; O157 3.03 0.16 14.01; C158 5.36 0.98 14.14; C159 5.20 2.41 14.04; C160 5.88 3.29 15.03; O161 4.07 2.88 13.47; H162 5.72 -1.54 14.91; H163 4.14 -2.16 14.42; H164 4.28 -1.18 15.89; H165 6.31 0.68 14.58; H166 6.85 2.88 15.32; H167 6.04 4.28 14.62; H168 5.25 3.37 15.93; O169 1.55 2.02 13.71; H170 2.41 1.18 14.00; H171 0.83 2.05 14.34", "the surface after the step": "Co93 0.93 1.05 12.00; Co94 1.41 3.53 12.01; Co97 2.84 -0.54 11.93; Co98 3.33 1.87 12.03; Co99 3.77 4.29 11.92; Co102 5.13 0.28 11.94; Co103 5.57 2.68 11.93; O169 1.91 2.15 13.36; H171 2.08 2.14 14.31"}, "notes_on_the_results": {"doubts": ["The path's start lies 0.55 eV above the adsorbed complex. No path up to it was converged, so a higher saddle may lie there."]}}], "rates": {"about": "Rates are by transition-state theory, from each named method's energies on r²SCAN+rVV10's structures, with a value for each temperature. The spread is the range of the methods' logarithms. rev-vdW-DF2 and optB88-vdW are close kin, so their agreement shows little. Gases are ideal, with their translation, rigid rotation, symmetry number and spin. Calculated vibrations are r²SCAN+rVV10's harmonic ones, of the whole molecule and of the surface's light atoms that it engages. A small imaginary one counts as real, and any under 50 cm⁻¹ is raised to that. Every site is taken to cover 0.2 nm², to match the calculated one, to ignore its neighbours and to trap each molecule that strikes it while it's empty. Desorption follows from that by detailed balance. “At once” marks a constant over kT/h, about 10¹³ s⁻¹, where this theory fails and no spread is given. A reaction's rate is how fast an unreacted site is converted for good, if that were its only reaction. A layer's group that leaves as a molecule counts as lost only once it's in the gas. The rate includes the wait for a molecule, so it can't exceed the collisions, and methods that all reach that limit may still differ on the barrier. Tunnelling, other conformers and a weakly bound molecule's free gliding are left out, so the spread isn't the whole error. These are single steps on an ideal face, and not rates of growth.", "celsius": [150, 250, 350, 450], "gas_pressure_Pa": 10, "log10_collisions_with_a_site_per_second": [4.8, 4.7, 4.7, 4.7], "the_whole_molecule": {"vibrations": "calculated", "entropy_of_adsorption_J_per_mol_K_at_250_C_and_1_bar": -111, "desorption": {"log10_prefactor_per_second_at_250_C": 14.3, "arrhenius_activation_energy_eV_at_250_C": {"r²SCAN+rVV10": 0.29, "rev-vdW-DF2": 0.19, "optB88-vdW": 0.24}, "log10_rate_constant_per_second": {"r²SCAN+rVV10": [10.9, 11.6, 12.0, 12.3], "rev-vdW-DF2": [12.0, 12.5, 12.8, 12.9], "optB88-vdW": [11.5, 12.0, 12.4, 12.6], "spread": [1.1, 0.9, 0.8, 0.6]}}, "log10_share_of_sites_taken_if_it_did_not_react": {"r²SCAN+rVV10": [-6.1, -6.8, -7.3, -7.6], "rev-vdW-DF2": [-7.2, -7.7, -8.1, -8.3], "optB88-vdW": [-6.7, -7.3, -7.7, -8.0], "spread": [1.1, 0.9, 0.8, 0.7]}}, "reactions": [{"equation": "C₅H₇O₂* + H₂O → Hacac + OH*", "vibrations": "calculated", "over_its_transition_state_from_the_bound_molecule": {"log10_prefactor_per_second_at_250_C": 10.8, "arrhenius_activation_energy_eV_at_250_C": {"r²SCAN+rVV10": 0.72, "rev-vdW-DF2": 0.64, "optB88-vdW": 0.68}, "log10_rate_constant_per_second": {"r²SCAN+rVV10": [2.2, 3.8, 5.0, 5.8], "rev-vdW-DF2": [3.2, 4.6, 5.6, 6.3], "optB88-vdW": [2.7, 4.3, 5.3, 6.1], "spread": [1.0, 0.8, 0.6, 0.5]}}, "log10_reverse_rate_constant_per_second": {"r²SCAN+rVV10": [11.9, 12.1, 12.2, 12.3], "rev-vdW-DF2": [12.8, 12.8, 12.8, 12.8], "optB88-vdW": [12.7, 12.7, 12.7, 12.7], "spread": [0.9, 0.7, 0.6, 0.5]}, "desorption_of_its_by_product": "at once", "log10_chance_that_a_colliding_molecule_reacts_before_it_leaves": {"r²SCAN+rVV10": [-8.7, -7.7, -7.0, -6.5], "rev-vdW-DF2": [-8.9, -7.9, -7.2, -6.6], "optB88-vdW": [-8.7, -7.8, -7.1, -6.5], "spread": [0.2, 0.2, 0.2, 0.1]}, "log10_rate_per_site_per_second": {"r²SCAN+rVV10": [-3.9, -3.0, -2.4, -1.9], "rev-vdW-DF2": [-4.1, -3.1, -2.5, -2.0], "optB88-vdW": [-4.0, -3.0, -2.4, -1.9], "spread": [0.2, 0.1, 0.1, 0.1]}}]}, "notes_on_the_results": {"doubts": ["The layer is crowded, in that its weakest molecule gains 0.7 eV less than a lone one in r²SCAN+rVV10. Any one molecule's loss can relieve that, so a fast loss may only thin the layer."]}, "run_times": ["r²SCAN+rVV10 relaxation in our DFT code, with the learned potential PET-MAD choosing the steps, 7 runs (156 to 171 atoms): 1,872 to 5,778 s each on 32 vCPUs (AMD EPYC, Intel Xeon).", "r²SCAN+rVV10 single point in our DFT code, with a search for lower electronic states, 9 runs (156 to 171 atoms): 369 to 1,462 s each on 32 vCPUs (AMD EPYC, Intel Xeon).", "r²SCAN+rVV10 relaxation of a molecule in our DFT code, with the learned potential PET-MAD choosing the steps, 2 runs (3 to 15 atoms): 14 to 52 s each on 8 vCPUs (AMD EPYC).", "r²SCAN+rVV10 single point of a molecule in our DFT code, with a search for lower electronic states, 2 runs (3 to 15 atoms): 15 to 31 s each on 8 vCPUs (AMD EPYC).", "search for the step's paths with the learned potential PET-MAD and D3(BJ) (171 atoms): 8,590 s on 32 vCPUs (AMD EPYC).", "r²SCAN+rVV10 search for saddles and their ends in our DFT code, with the learned potential PET-MAD choosing the steps (171 atoms): 19,898 s on 32 vCPUs (AMD EPYC).", "anneals by molecular dynamics, and relaxations with a learned potential, and not DFT (156 atoms): 62 s on one shared H100.", "rev-vdW-DF2 single point of a molecule in our DFT code, with a search for lower electronic states, 2 runs (3 to 15 atoms): 9 to 23 s each on 8 vCPUs (AMD EPYC).", "optB88-vdW single point of a molecule in our DFT code, with a search for lower electronic states, 2 runs (3 to 15 atoms): 16 to 24 s each on 8 vCPUs (AMD EPYC).", "RPBE single point of a molecule in our DFT code, with a search for lower electronic states, 2 runs (3 to 15 atoms): 6 to 14 s each on 8 vCPUs (AMD EPYC).", "rev-vdW-DF2 single point in our DFT code, with a search for lower electronic states (168 atoms): 472 s on 32 vCPUs (Intel Xeon).", "optB88-vdW single point in our DFT code, with a search for lower electronic states (168 atoms): 438 s on 32 vCPUs (Intel Xeon).", "RPBE single point in our DFT code, with a search for lower electronic states (168 atoms): 746 s on 32 vCPUs (Intel Xeon).", "rev-vdW-DF2 single points on 4 structures in our DFT code, with a search for lower electronic states (171 atoms): 1,919 s on 32 vCPUs (Intel Xeon).", "optB88-vdW single points on 4 structures in our DFT code, with a search for lower electronic states (171 atoms): 1,144 s on 32 vCPUs (AMD EPYC).", "RPBE single points on 4 structures in our DFT code, with a search for lower electronic states (171 atoms): 3,207 s on 32 vCPUs (Intel Xeon).", "r²SCAN+rVV10 force constants by finite differences in our DFT code, 10 runs (156 to 171 atoms): 1,330 to 11,308 s each on 32 vCPUs (AMD EPYC, Intel Xeon).", "r²SCAN+rVV10 force constants by finite differences in our DFT code, 2 runs (3 to 15 atoms): 57 to 405 s each on 8 vCPUs (AMD EPYC)."]}